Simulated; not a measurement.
{"formula": "In3Bi2", "space_group": "C2/c", "property": "electric field gradients and quadrupole couplings", "method": {"name": "r²SCAN+rVV10", "program": "dft", "known_error": "In our tests on 74 crystals, 83 quadrupole couplings of various elements lay typically 10% from the measured ones, and within 25% four times in five, though small ones can be far off."}, "notes": ["The gradients are for atoms at rest. Vzz is the tensor's principal value of largest size. A coupling is the size of eQVzz/h, for the isotope's tabulated quadrupole moment Q (Stone, IAEA, INDC(NDS)-0833, 2021, and for Bi arXiv:2503.19488). A site's number counts its element's sites in the structure's order. The gradients are calculated with harder PAW data than usual, which can change the gradients at elements other than Bi by about a tenth.", "Spin–orbit coupling is left out, which can move the gradients at and beside In and Bi. In our tests it moved some heavy elements' by next to nothing, and Bi's in Bi₂Se₃ by over half."], "caution": "Some of these results are doubtful; see the notes after them.", "values": {"sites": {"In1": {"Vzz_1e21_V_per_m2": -3.09, "asymmetry": 0.51, "isotope": "115In", "quadrupole_coupling_size_MHz": 57.7, "highest_NQR_line_MHz": 9.42}, "In2": {"Vzz_1e21_V_per_m2": -4.32, "asymmetry": 0.55, "isotope": "115In", "quadrupole_coupling_size_MHz": 80.7, "highest_NQR_line_MHz": 13.1}, "Bi": {"Vzz_1e21_V_per_m2": -20.4, "asymmetry": 0.54, "Vzz_axis": "towards a neighbouring In", "isotope": "209Bi", "quadrupole_coupling_size_MHz": 208, "highest_NQR_line_MHz": 33.9}}}, "structure": {"cell": {"a": 11.365, "b": 9.11, "c": 7.47, "beta": 127.55}, "sites": [["In", "4e", 0, 0.005, 0.25], ["In", "8f", 0.1682, 0.3983, 0.5064], ["Bi", "8f", 0.1097, 0.2841, 0.0637]], "relaxed_in": "r²SCAN+rVV10", "starting_structure": "a calculated one from the Alexandria database"}, "ground_state": {"method": "r²SCAN+rVV10", "program": "dft", "energy_above_hull_meV_per_atom": 69, "magnetic_order": "none"}, "notes_on_the_results": {"notes": ["By Löwdin's projections, Bi's p orbital along the axis of Vzz holds 1.11 electrons, and the two across it 1.03 each on average. These counts move charge from anions to cations, so they compare only between sites with like neighbours, and to about 0.03 electron. In our tests an imbalance of under 0.2 electron followed the gradient poorly.", "At In1 and In2, a coarser mesh of k-points may change the gradient by up to a quarter, or by 0.04 × 10²¹ V/m² where it is small."]}, "run_times": {"this_property": ["r²SCAN+rVV10 single point with electric field gradients, 2 runs (10 atoms, 800 eV cutoff): 67 s (648 k-points) and 1.8 min (11×11×11 k-mesh) on 16 vCPUs (AMD EPYC).", "r²SCAN+rVV10 single point (10 atoms, 7×7×7 k-mesh): 19 s on 16 vCPUs (AMD EPYC).", "Together these used 52 vCPU-minutes."]}}